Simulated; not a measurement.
{"fragment": "AlH3Cl", "formula": "AlH3Cl", "face": "Al₃Sc(111)", "about": "Part of a network of reactions for the thermal atomic layer deposition of Al3Sc on itself. The slab was cut from the crystal at rev-vdW-DF2's lattice (a = 4.094 Å), and is 7.3 Å thick, with its lowest 50% of atoms held and Al and Sc outermost. In rev-vdW-DF2 it had the lowest surface energy of 9 endings of 5 low-index faces that aren't polar, each in its smallest cell, at chemical potentials midway between those of the film's equilibria with its two neighbouring solids. In rev-vdW-DF2's tests of this slab with Cl, CO and an adatom, a finer k-mesh than the energies' moved an energy of adsorption by up to 0.03 eV (2.3%), a wider cell (where the site was the same) by 0.04 eV (2.8%), and more held layers by 0.11 eV (7.6%), where the percentages are of those energies' mean size.", "method": "Plane-wave PAW DFT. rev-vdW-DF2 made the structures and vibrations, from starts that learned potentials proposed, and r²SCAN+rVV10, optB88-vdW and RPBE are single points on those structures. optB88-vdW is close kin to rev-vdW-DF2, so their agreement shows little, and RPBE has no dispersion, so it binds large fragments too weakly. A star marks what is adsorbed. Each fragment is alone in its cell on a clean face, where a film that grows is crowded and rough. Energies are electronic, with no zero-point energy unless they say so. The slab is Al48Sc16, with its lowest 32 atoms held, in a cell of 1.16 nm² by 25 Å, with a dipole correction. Its k-mesh is 2×2 shifted for structures and 3×3 shifted for energies, which are extrapolated from a Gaussian smearing of 0.2 eV. Each energy had a search for lower electronic states. rev-vdW-DF2's also tested for a magnet, and the other methods have spin only where it found one. Free molecules and solids were relaxed in rev-vdW-DF2 too, in cells and meshes of their own, and each method has one cutoff for them and the slab. Atoms count as bonded within 1.22 times the sum of their covalent radii plus 0.1 Å, and hollows of different stacking aren't told apart. Wavenumbers are with the slab held still, so by the reduced mass the stretch of a bond to one of its atoms is too low, by up to about half where that atom is much the lighter.", "search": "The learned potential PET-MAD relaxed 40 starts, which were made by docking it at random sites. It then tried 16 changes to the lowest. Another learned potential relaxed 96 more starts. DFT relaxed 6 of the proposed structures. Its state came from none of those searches' starts, but from a second search or a saddle's descent.", "known_errors": ["Against 9 binding energies of H, O and small molecules on Ru, Rh and Ir, derived from measurements, the mean absolute error was 0.33 eV (29% of the mean size) in rev-vdW-DF2, 0.49 (43%) in r²SCAN+rVV10, 0.33 (29%) in optB88-vdW and 0.29 (25%) in RPBE. In rev-vdW-DF2, all of them were too strong. RPBE's error is mostly that of NH₃ and two alkanes, which it binds too weakly or not at all. In rev-vdW-DF2, 7 differences between them of over 0.2 eV (0.61 on average) were 25% off, and 100% had the right sign. So rev-vdW-DF2 missed our pass mark (0.2 eV and 25%, with differences under 50% off and 85% right in sign). Trends between faces are barely tested. No measured case had a halogen, a precursor or a large ligand, or was on Mo or a compound.", "In all 26 whole reactions that were checked against tabulated enthalpies (of metal halides, carbonyls and RuO₄), all four methods put the way from the gaseous precursor to the film too far uphill, by a mean 1.6 to 1.9 eV a molecule (47% to 57% of the mean size). Their spread doesn't show this error, and how it's shared among the steps is unknown.", "A random 75 early fragments were searched again, about three times as hard and from another seed. In rev-vdW-DF2 that found a state over 0.1 eV lower (3% of a mean formation energy) in 6 of them, by at most 0.8 eV. The larger ones among them had had about 50 to 65 starts on PET-MAD, where later ones have 112."], "first_starts_that_became_something_else_on_PET-MAD": {"AlH2Cl* + H*": 19, "AlH3* + Cl*": 4, "AlHCl* + 2 H*": 1, "Al* + Cl* + 3 H*": 1}, "formation_energy_eV": {"reaction": "Al(solid) + HCl(g) + H2(g) → AlH3Cl*", "rev-vdW-DF2": -1.88, "r²SCAN+rVV10": -1.92, "optB88-vdW": -2.12, "RPBE": -1.22, "range": "0.90 eV, 50% of their mean size (0.24 eV without RPBE)", "signs": "agree"}, "in_rev-vdW-DF2": {"bonded": "Al to 1 Sc; H to 1 Sc; H to 1 Al and 1 Sc", "bonds_to_the_slab_Å": {"Al1–Sc(s)": [2.94], "H4–Sc(s)": [2.04], "H5–Al(s)": [1.97], "H5–Sc(s)": [2.06]}, "own_bonds_Å": {"Al1–Cl2": 2.14, "Al1–H3": 1.58, "Al1–H4": 1.66, "Al1–H5": 1.82}, "bader_charge_e": -0.94, "bader_charges_e": {"Al1": 2.23, "Cl2": -0.83, "H3": -0.71, "H4": -0.74, "H5": -0.9}, "work_function_eV": {"clean": 4.43, "with_it": 4.9}, "d_band_centre_of_the_bonded_atoms_when_clean_eV": 1.95, "largest_move_of_a_slab_atom_Å": 0.15, "wavenumbers_cm-1": "19 34 81 91 198 391 469 492 521 629 968 1063 1180 1583 1904", "poses_and_their_eV_above_it_on_the_structures_mesh": [["Al to 1 Sc; H to 1 Sc; H to 1 Al and 1 Sc", 0.0], ["Al to 1 Sc; H to 1 Al and 1 Sc; H to 1 Sc", 0.02], ["Al to 2 Al and 1 Sc; H to 1 Al (×2); H to 1 Sc", 0.05], ["Al to 2 Al; Cl to 1 Sc; H to 1 Al (×2)", 0.14], ["Al to 3 Al; H to 1 Al and 1 Sc (×2); H to 1 Sc", 0.3]], "structure_Å": "Al1 0.00 0.00 2.65; Cl2 -1.55 -1.18 3.54; H3 0.41 1.34 3.38; H4 1.17 -0.92 1.90; H5 -0.65 0.28 0.97; Sc(s) 0.81 -0.69 -0.10; Al(s) -0.55 1.92 -0.12"}, "doubts": ["Some of these results are doubtful; see the notes after them."], "notes_on_the_results": {"doubts": ["In DFT 1 of its 6 starts didn't stay whole, and the lowest of those became AlH2Cl* + H*, so this minimum may be a high and short-lived one, whose energy is no guide to how strongly the face binds it."]}, "run_times": ["a search for a fragment's poses with the learned potential PET-MAD (69 atoms): 195 s on 16 vCPUs (AMD EPYC).", "relaxations with a learned potential, and not DFT (69 atoms): 13 s on one shared H100.", "rev-vdW-DF2 relaxation of a slab, 7 runs (64 to 69 atoms): 17 to 123 s each on 16 vCPUs (AMD EPYC).", "rev-vdW-DF2 single point on a slab, with a search for lower electronic states, 4 runs (64 to 69 atoms): 14 to 249 s each on 16 vCPUs (AMD EPYC).", "r²SCAN+rVV10 single point on a slab, with a search for lower electronic states, 2 runs (64 to 69 atoms): 59 to 334 s each on 16 vCPUs (AMD EPYC, Intel Xeon).", "optB88-vdW single point on a slab, with a search for lower electronic states, 2 runs (64 to 69 atoms): 23 to 37 s each on 16 vCPUs (AMD EPYC, Intel Xeon).", "RPBE single point on a slab, with a search for lower electronic states, 2 runs (64 to 69 atoms): 12 to 19 s each on 16 vCPUs (AMD EPYC).", "rev-vdW-DF2 force constants of an adsorbate by finite differences in the DFT code (69 atoms): 217 s on 16 vCPUs (AMD EPYC)."]}